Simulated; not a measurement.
{"material": "AlN with Sr on 25% of the cation sites and Ti on 25% of the cation sites, stress-free", "wanted": "its permittivity, stiffness and piezoelectric constants", "series": ["AlN with 12 X on cation sites and 12 Ti on cation sites, in a cell of 48 formula units, stress-free: the element X changes", "AlN with n Sr on cation sites and n Ti on cation sites, in a cell of 48 formula units, stress-free: the number n changes", "AlN with 12 Sr on cation sites and 12 X on cation sites, in a cell of 48 formula units, stress-free: the element X changes"], "method": "Plane-wave PAW DFT in our DFT code, at 0 K, in a neutral periodic cell of 48 formula units, Al24Sr12Ti12N48, with a smooth cutoff centred at 570 eV (510 in HSE06). Structures were searched with the learned potential PET-MAD, and relaxed on the forces of r²SCAN+rVV10. The cations are in one fixed quasi-random arrangement. The cell's a and c are relaxed, and it keeps its hexagonal shape. Values in r²SCAN, PBEsol, LDA and HSE06 are each relaxed again in that functional, on its own lattice. Gaps are between the last filled and the first empty level on four k-points that include Γ, after a search for lower electronic states. Optical permittivities and Born charges are by perturbation theory, on k-points that our DFT code refines. The ions' harmonic response, the stiffness and the Berry phases are by finite differences on the k-point (¼, ¼, ¼), and in HSE06 on those four points.", "definitions": "Permittivities are relative and at fixed strain, stiffnesses are at fixed field, and piezoelectric constants are the proper ones. All are those of one domain, with no part from moving walls, hopping defects or a change of phase. Axis 3 is c, from a cation to the anion that it bonds along c, and the tensors are averaged about it. d33f = e33/C33 and e31f = e31 − e33·C13/C33 are a clamped film's, kt² = e33²/(e33² + ε₀·ε33·C33), and the sound speed is the longitudinal one at open circuit. The effective polar frequency is that at which one vibration with all the Born charges' strength would give the ions' part of the permittivity. The shifts are means along axis 3, for a field or a strain along it, and linearity is tested only there. Coordinations are Hoppe's effective ones.", "known_errors": ["Mean errors of r²SCAN+rVV10 against measurements at room temperature, with marks that were set beforehand: undoped wurtzites' stiffness, 5% on 15 values (mark 10%); undoped wurtzites' piezoelectric constants, 17% on 6 values (mark 20%); undoped wurtzites' static permittivity, 8% on 5 values (mark 15%); AlScN's stiffness, 5% on 14 values (mark 10%) and 8% on 6 changes with doping (mark 50%); AlScN's piezoelectric constants e, 10% on 11 values (mark 20%) and 22% on 2 changes with doping (mark 50%); AlScN's piezoelectric constants d, 13% on 7 values (mark 30%); d33 in wurtzite alloys other than AlScN, 57% on 4 values (mark 30%), which misses; their gain in d33, 37% on 6 changes with doping (mark 50%); AlN alloys' coupling, 36% on 7 values (mark 30%) and 65% on 2 changes with doping (mark 50%), which misses; AlN alloys' sound speed, 6% on 5 values (mark 7%) and 20% on 3 changes with doping (mark 50%); AlN alloys' static permittivity, 19% on 8 values (mark 20%); wurtzites' optical permittivity, 12% on 11 values (mark 10%) and 37% on 5 changes with doping (mark 50%), which misses.", "For AlN and its alloys alone, the sizes were off by these amounts: static permittivity −35 to +15% (9 values); constants e −13 to +24% (14 values); constants d −22 to +28% (9 values); coupling −4 to +94% (7 values); stiffness −16 to +14% (19 values); optical permittivity −6 to −3% (3 values).", "Most alloys' measured values are films' or resonators', and laboratories differ by up to about half, so that error may not all be the method's. Strained films, GaN's piezoelectric constants and hosts other than AlN, GaN and ZnO weren't checked against measurements.", "Against denser k-meshes, in three alloys, the semilocal permittivities, stiffnesses and e33 moved by 0.2% at most, and the shears' e by under 2%.", "In 8 polar cells VASP, along our DFT code's patterns of shifts, differed on average by 12.6% in the ions' part of ε33, 1.2% in e33 and 0.3% in C33.", "In 12 nitride alloys, the standard deviation between two or three quasi-random arrangements was 0 to 8% in e33, 1 to 12% in d33f and 0 to 5% in ε33."], "phases": {"wurtzite": {"static_permittivity_33": {"r²SCAN+rVV10": 14.76, "r²SCAN": 14.64, "PBEsol": 16.12, "LDA": 16.45, "HSE06": 14.56}, "static_permittivity_11": {"r²SCAN+rVV10": 12.14, "r²SCAN": 12.2, "PBEsol": 12.96, "LDA": 12.83, "HSE06": 11.83}, "optical_permittivity_33": {"r²SCAN+rVV10": 5.76, "r²SCAN": 5.71, "PBEsol": 6.37, "LDA": 6.38, "HSE06": 5.34}, "optical_permittivity_11": {"r²SCAN+rVV10": 5.73, "r²SCAN": 5.68, "PBEsol": 6.32, "LDA": 6.33, "HSE06": 5.28}, "e33_C_per_m2": {"r²SCAN+rVV10": 1.5, "r²SCAN": 1.4, "PBEsol": 1.7, "LDA": 1.96, "HSE06": 1.43}, "e31_C_per_m2": {"r²SCAN+rVV10": -0.29, "r²SCAN": -0.28, "PBEsol": -0.31, "LDA": -0.28, "HSE06": -0.28}, "e15_C_per_m2": {"r²SCAN+rVV10": -0.28, "r²SCAN": -0.26, "PBEsol": -0.3, "LDA": -0.31, "HSE06": -0.25}, "d33_pm_per_V": {"r²SCAN+rVV10": 11.9, "r²SCAN": 11.1, "PBEsol": 15.2, "LDA": 17.2, "HSE06": 11.2}, "d31_pm_per_V": {"r²SCAN+rVV10": -4.3, "r²SCAN": -4.0, "PBEsol": -5.3, "LDA": -5.7, "HSE06": -4.0}, "d15_pm_per_V": {"r²SCAN+rVV10": -4.1, "r²SCAN": -3.8, "PBEsol": -4.6, "LDA": -4.7, "HSE06": -3.5}, "d33f_pm_per_V": {"r²SCAN+rVV10": 7.65, "r²SCAN": 7.12, "PBEsol": 9.55, "LDA": 10.87, "HSE06": 7.22}, "e31f_C_per_m2": {"r²SCAN+rVV10": -1.05, "r²SCAN": -0.97, "PBEsol": -1.22, "LDA": -1.36, "HSE06": -0.99}, "thickness_coupling_kt2_percent": {"r²SCAN+rVV10": 8.1, "r²SCAN": 7.1, "PBEsol": 10.2, "LDA": 12.7, "HSE06": 7.4}, "C33_GPa": {"r²SCAN+rVV10": 196, "r²SCAN": 197, "PBEsol": 179, "LDA": 180, "HSE06": 198}, "C11_GPa": {"r²SCAN+rVV10": 223, "r²SCAN": 221, "PBEsol": 213, "LDA": 223, "HSE06": 226}, "C12_GPa": {"r²SCAN+rVV10": 122, "r²SCAN": 118, "PBEsol": 118, "LDA": 126, "HSE06": 119}, "C13_GPa": {"r²SCAN+rVV10": 99, "r²SCAN": 97, "PBEsol": 95, "LDA": 100, "HSE06": 98}, "C44_GPa": {"r²SCAN+rVV10": 69, "r²SCAN": 69, "PBEsol": 65, "LDA": 67, "HSE06": 71}, "sound_speed_along_c_km_per_s": {"r²SCAN+rVV10": 7.35, "r²SCAN": 7.35, "PBEsol": 7.08, "LDA": 7.12, "HSE06": 7.35}, "gap_eV": {"r²SCAN+rVV10": 1.51, "r²SCAN": 1.52, "PBEsol": 1.26, "LDA": 1.22, "HSE06": 2.44}, "lattice_constants_A": {"r²SCAN+rVV10": [3.373, 5.233], "r²SCAN": [3.38, 5.249], "PBEsol": [3.373, 5.22], "LDA": [3.345, 5.168], "HSE06": [3.374, 5.235]}, "what_explains_them_in_r²SCAN+rVV10": {"c_over_a": 1.551, "mean_u": 0.3917, "least_and_most_buckling_of_a_column_A": [0.06, 0.89], "volume_per_cation_site_A3": 25.78, "density_g_per_cm3": 3.952, "by_element": {"Al": {"coordination": 3.8, "bond_A": 1.913, "bader_charge_e": 2.48, "born_charge_11_33_e": [2.75, 2.86], "shift_against_N_pm_per_MV_per_cm": 0.43, "shift_against_N_pm_per_percent_of_strain": 1.03}, "Sr": {"coordination": 4.4, "bond_A": 2.472, "bader_charge_e": 1.44, "born_charge_11_33_e": [2.36, 2.42], "shift_against_N_pm_per_MV_per_cm": 0.57, "shift_against_N_pm_per_percent_of_strain": 2.0}, "Ti": {"coordination": 3.6, "bond_A": 1.917, "bader_charge_e": 1.98, "born_charge_11_33_e": [3.46, 3.38], "shift_against_N_pm_per_MV_per_cm": 0.33, "shift_against_N_pm_per_percent_of_strain": 0.89}, "N": {"coordination": 3.0, "bond_A": 1.919, "bader_charge_e": -2.09, "born_charge_11_33_e": [-2.83, -2.88]}}, "largest_shear_stress_that_the_held_shape_leaves_GPa": 3.1, "effective_polar_frequency_11_33_per_cm": [502, 429], "ions'_part_of_the_permittivity_33": {"linear": 9.0, "between fields of ±1 MV/cm": 9.01}, "with_the_ions_clamped": {"e33_C_per_m2": -0.63, "C33_GPa": 327}, "ions'_part_of_e33_C_per_m2": {"linear": 2.13, "between strains of ±0.5%": 2.13}}}}, "changes": {"from": "AlN, stress-free", "the wurtzite phase's static permittivity along c": {"r²SCAN+rVV10": 5.61, "r²SCAN": 5.47, "PBEsol": 6.33, "LDA": 6.92, "HSE06": 5.41, "methods_agree_on_the_sign": "yes"}, "the wurtzite phase's e33, in C/m²": {"r²SCAN+rVV10": -0.01, "r²SCAN": -0.06, "PBEsol": 0.11, "LDA": 0.32, "HSE06": -0.1, "methods_agree_on_the_sign": "no"}, "the wurtzite phase's d33 with its plane clamped, in pm/V": {"r²SCAN+rVV10": 3.73, "r²SCAN": 3.31, "PBEsol": 5.07, "LDA": 6.44, "HSE06": 3.2, "methods_agree_on_the_sign": "yes"}, "the wurtzite phase's thickness coupling kt², in %": {"r²SCAN+rVV10": 1.3, "r²SCAN": 0.7, "PBEsol": 2.6, "LDA": 4.8, "HSE06": 0.3, "methods_agree_on_the_sign": "yes"}, "the wurtzite phase's C33, in GPa": {"r²SCAN+rVV10": -188, "r²SCAN": -187, "PBEsol": -175, "LDA": -191, "HSE06": -183, "methods_agree_on_the_sign": "yes"}}, "r²SCAN+rVV10_structure_of_the_wurtzite_phase": {"cell_A": [[10.12, 0.0, 0.0], [0.0, 11.685, 0.0], [0.0, 0.0, 10.465]], "fractional_positions": {"Al": "0.9933 0.0020 0.9936; 0.1642 0.2415 0.9939; 0.9874 0.0118 0.5024; 0.1502 0.2597 0.5098; 0.9824 0.1795 0.7469; 0.1413 0.4092 0.7403; 0.9820 0.6542 0.2623; 0.9893 0.4980 0.5095; 0.9977 0.6482 0.7382; 0.3371 0.1689 0.2622; 0.5100 0.4220 0.2603; 0.4927 0.2649 0.4876; 0.5155 0.9225 0.2745; 0.5319 0.9058 0.7500; 0.8186 0.2641 0.9789; 0.6784 0.0032 0.5005; 0.8401 0.2507 0.5078; 0.6700 0.1706 0.7326; 0.8318 0.4187 0.7408; 0.6743 0.4992 0.0091; 0.8191 0.9114 0.2710; 0.6759 0.4966 0.5024; 0.8396 0.7461 0.5059; 0.6885 0.6591 0.7426", "Sr": "0.9757 0.1631 0.2272; 0.1702 0.4039 0.2434; 0.1489 0.9298 0.2407; 0.1303 0.9011 0.7503; 0.3534 0.9939 0.9928; 0.3377 0.0011 0.5008; 0.3331 0.1588 0.7326; 0.5188 0.4032 0.7589; 0.3244 0.4951 0.9816; 0.3437 0.6978 0.7546; 0.7039 0.0139 0.0041; 0.8464 0.7619 0.9900", "Ti": "0.9876 0.4944 0.9853; 0.1628 0.7407 0.0267; 0.1482 0.7401 0.4878; 0.5105 0.2592 0.0194; 0.5231 0.7426 0.0163; 0.3414 0.6680 0.2543; 0.3199 0.4963 0.5142; 0.5224 0.7490 0.4999; 0.6574 0.1668 0.2655; 0.8200 0.4182 0.2474; 0.6729 0.6675 0.2657; 0.8361 0.9256 0.7176", "N": "0.9263 0.9752 0.1527; 0.1910 0.2088 0.1648; 0.9978 0.1734 0.4554; 0.1529 0.4277 0.4710; 0.9660 0.0345 0.6727; 0.1280 0.2606 0.6878; 0.9900 0.1667 0.9407; 0.1191 0.3944 0.9393; 0.9602 0.5081 0.1748; 0.1527 0.7091 0.2137; 0.9801 0.6506 0.4415; 0.1221 0.8995 0.4741; 0.9881 0.4933 0.6923; 0.1358 0.7140 0.6548; 0.0406 0.6445 0.9213; 0.1367 0.8946 0.9948; 0.3732 0.0120 0.2449; 0.4986 0.2573 0.2233; 0.3184 0.2139 0.4406; 0.5120 0.4255 0.4486; 0.3597 0.9467 0.7373; 0.5294 0.2301 0.6494; 0.3473 0.2231 0.9483; 0.5301 0.4107 0.0013; 0.3689 0.5196 0.2245; 0.5186 0.7592 0.2153; 0.3411 0.6708 0.4527; 0.5430 0.9003 0.4508; 0.3042 0.4852 0.6906; 0.5583 0.7555 0.6723; 0.3405 0.7060 0.0009; 0.5519 0.8725 0.9308; 0.6673 0.0054 0.2380; 0.7844 0.2729 0.1662; 0.6877 0.1665 0.4416; 0.8352 0.4115 0.4372; 0.6690 0.0076 0.6877; 0.8267 0.2609 0.6908; 0.6602 0.2001 0.9142; 0.8224 0.4224 0.9289; 0.6686 0.5083 0.2020; 0.8274 0.7468 0.2306; 0.6813 0.6590 0.4473; 0.8343 0.9146 0.4565; 0.7009 0.5126 0.6747; 0.8474 0.7416 0.6932; 0.6466 0.6393 0.9273; 0.8779 0.9341 0.8814"}}, "run_times": ["one phase's search with PET-MAD, and its r²SCAN+rVV10 relaxations in our DFT code, 2 runs (96 atoms): 204 to 334 s each on 8 vCPUs (Intel Xeon).", "r²SCAN+rVV10 relaxations and responses to fields and strains, for 1 phase, in our DFT code (96 atoms): 1,086 s on 16 vCPUs (Intel Xeon).", "the phases relaxed again in r²SCAN, in our DFT code, with steps from PET-MAD (96 atoms): 60 s on 8 vCPUs (Intel Xeon).", "r²SCAN relaxations and responses to fields and strains, for 1 phase, in our DFT code (96 atoms): 1,787 s on 16 vCPUs (Intel Xeon).", "the phases relaxed again in PBEsol, in our DFT code, with steps from PET-MAD (96 atoms): 166 s on 8 vCPUs (Intel Xeon).", "PBEsol relaxations and responses to fields and strains, for 1 phase, in our DFT code (96 atoms): 1,063 s on 16 vCPUs (Intel Xeon).", "the phases relaxed again in LDA, in our DFT code, with steps from PET-MAD (96 atoms): 81 s on 8 vCPUs (Intel Xeon).", "LDA relaxations and responses to fields and strains, for 1 phase, in our DFT code (96 atoms): 1,046 s on 16 vCPUs (Intel Xeon).", "HSE06 relaxations and responses to fields and strains, for 1 phase, in our DFT code (96 atoms): 6,571 s on 16 vCPUs (AMD EPYC)."]}